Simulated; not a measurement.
{"formula": "Y3IrO6", "space_group": "R-3", "property": "surface energy and band edges", "of": {"face": "(1 0 -1 1)", "terminations": ["Y, with O at 0.12 Å beneath it as cut", "O, with Y at 0.45 Å beneath it as cut"]}, "method": {"name": "r²SCAN on a slab", "program": "dft"}, "notes": ["The cut breaks 16.7 Y–O (2.21 to 2.99 Å) and 2.4 Ir–O (2.11 Å) bonds per nm², for the two new faces together.", "The slab's two sides differ, so its energy and stress are their means, and any pair of numbers is in the order of the terminations.", "The slab is bare and stoichiometric. A learned potential (PET-OMat) chose its cut.", "The values leave out spin–orbit coupling.", "The remaining notes are on the crystal's structure and ground state.", "In our tests on compounds of Rh, Ir, Pd, Pt or Au with oxygen or a halogen, the gap in r²SCAN was typically 30 to 50% narrower than HSE06's, which may itself be too wide.", "With spin–orbit coupling a gap in r²SCAN is usually too narrow, so it needn't be nearer the real one than the gap without."], "caution": "Some of these results are doubtful; see the notes after them.", "values": {"mean_surface_energy_J_per_m2": null, "ionisation_energy_eV": null, "electron_affinity_eV": null}, "structure": {"cell": {"a": 9.669, "c": 9.996}, "sites": [["Y", "18f", 0.0464, 0.267, 0.1865], ["Ir", "3a", 0, 0, 0], ["Ir", "3b", 0, 0, 0.5], ["O", "18f", 0.0305, 0.197, 0.8939], ["O", "18f", 0.0366, 0.2094, 0.4017]], "relaxed_in": "r²SCAN", "starting_structure": "a calculated one from the Alexandria database", "slab": {"atoms": 60, "thickness_A": 19.3, "surface_cell": {"a": 6.5, "b": 6.5, "gamma": 96.1}}}, "ground_state": {"method": "r²SCAN", "program": "dft", "energy_above_hull_meV_per_atom": 78, "magnetic_order": "none"}, "notes_on_the_results": {"notes": ["As cut, the slab has an electric field inside, from a polar cut or from charge that passes between its sides, and it wasn't relaxed. Another termination of this face needn't have one. Such a field tilts a slab's levels, and makes its energy depend on its thickness. So its figures are unreliable, and none is given as a value."], "on_the_method": {"known_error": "None applies, since it gives no value."}}, "run_times": {"this_property": ["The learned potential PET-OMat, first guess at the structure, which DFT may not use (20 atoms): 10 s on 4 vCPUs (AMD EPYC).", "The learned potential PET-OMat, screening and relaxations of candidate slabs, 5 runs: from 8 s (at most 128 atoms) to 7.6 min (at most 128 atoms, 13 faces) on 16 vCPUs, summing to 15 min.", "r²SCAN single point, 7 runs: from 6 s (20 atoms, 4×4×4 k-mesh) to 4.5 min (120 atoms, 9 k-points, cell with vacuum) on 4 vCPUs, summing to 17 min.", "r²SCAN single point, 13 runs: from 6 s (40 atoms, 32 k-points) to 17 min (200 atoms, 24 k-points, cell with vacuum) on 16 vCPUs, summing to 64 min.", "r²SCAN single point, 3 runs: from 4 s (20 atoms, 720 k-points) to 9 s (60 atoms, 81 k-points, cell with vacuum) on one H100 GPU, summing to 20 s.", "r²SCAN relaxation in a fixed cell, 9 runs (cell with vacuum): from 39 s (80 atoms, 6 k-points, 9 steps) to 11 min (180 atoms, 12 k-points, 7 steps) on 16 vCPUs, summing to 41 min.", "r²SCAN single point with band energies, 3 runs (cell with vacuum): from 6.2 min (200 atoms, 24 k-points, bands at 14 k-points) to 9.9 min (120 atoms, 45 k-points, bands at 17 k-points) on 16 vCPUs, summing to 24 min.", "r²SCAN single point with band energies (20 atoms, 54 k-points, bands at 1 k-point): 11 s on 4 vCPUs (Intel Xeon Platinum 8488C).", "HSE06 single point with band energies (20 atoms, 54 k-points, bands at 1 k-point): 17 s on 16 vCPUs (AMD EPYC).", "HSE06 single point, 2 runs (cell with vacuum): 8.2 min (80 atoms, 8 k-points) and 18 min (120 atoms, 4 k-points) on 16 vCPUs.", "Together these used 47 vCPU-hours and 20 s of an H100.", "These runs were for 6 cuts of its faces together."]}}